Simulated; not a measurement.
{"property": "formation energy and charge levels of a defect in a 2D semiconductor or insulator", "host": "monolayer SnSe₂ (1T)", "formula": "SnSe2", "defect": "Pt on a site of Se", "symbol": "Pt_Se", "series": ["Atoms on a site of Se, in monolayer SnSe₂, with what is put in changing", "Monolayers with Pt on the site of an anion, with the host changing"], "method": "Plane-wave PAW DFT in our DFT code, on a free-standing monolayer that repeats only in its plane, with no symmetry and no vibrations. r²SCAN+rVV10 made 78 rough relaxations in a cell of 36 sites at one k-point, from different sites, remade bonds, random moves and net spins, and from the lowest neutral shapes among 120 relaxations in a learned potential. The search had no starts from the learned potential PET-MAD. In 3,051 other cases its starts gave a neutral form over 0.1 eV (4% of a typical gap) below the other first starts' in 1.0%, and such a form of another defect in 2.4%. That test covered only neutral states. r²SCAN+rVV10 relaxed the lowest few at each charge in the main cell of 108 sites at Γ, and HSE06, which has no dispersion here, relaxed the lowest few of those, and each charge's shape at the next. r²SCAN+rVV10 also tried HSE06's lowest. rev-vdW-DF2 relaxed only r²SCAN+rVV10's lowest, or failing that HSE06's. Each of these three functionals has its own lattice, which is held. Forces were brought under 0.025 eV/Å. The charges from −2 to +2 were tried. The screened hybrid is a single point on HSE06's structure. It is r²SCAN with a share of exact exchange that follows the sheet's calculated screening, from 10% at short range to 100% at long range. Spin–orbit coupling is only in the values that name it, which are single points with any moment along the normal. Each listed charge's lowest state in the main cell was tested by our DFT code's search for lower electronic states. A charged cell is corrected to a lone defect by our own form of the dielectric-slab correction (after Komsa and others, Phys. Rev. X 4, 031044), with r²SCAN+rVV10's static polarisabilities and the far atoms' potentials.", "lab_check_and_known_error": "This kind missed its lab check for levels, sites and ionisation energies, and passed it for the type of doping. The levels were measured by tunnelling in Mo and W dichalcogenides on substrates, while these sheets are free, and are themselves uncertain by 0.1 to 0.35 eV. With spin–orbit shifts added, HSE06's one-electron levels missed 21 measured depths by 0.30 eV on average (14% of the gap, against a mark of 10%), mostly by being shallower, and ordered 87% of clearly different pairs rightly. Its charge transition levels missed 12 by 0.29 eV (15%), the screened hybrid's by 0.27 (14%), and both ordered only 55% rightly. HSE06 had the measured type of doping in 24 of 26 cases, and the site, shape or spin in 10 of 14, some of them measured on thicker crystals, and two hosts' ionisation energies missed by 3% on average. Before doubtful measurements were set aside those were 25 of 29, 10 of 15 and, for three hosts, 6%. No formation energy was checked against a measurement. In r²SCAN+rVV10, and mostly in Mo and W dichalcogenides, a cell about twice as large moved formation energies and levels by 0.02 eV on average (under 1% of the mean energy or gap), though a shallow carrier's can move by 0.2. In that functional VASP repeated 49 formation energies to 0.02 eV on average (0.7% of their mean size), and 99 levels to under 0.01 eV (0.3% of the gap). In 59 cases from across this kind, a search with three times the starts found an HSE06 state that was over 0.1 eV lower (4% of a typical gap) at 10 of 195 charges, by up to 0.85 eV, though at none in a Mo or W dichalcogenide.", "definitions": "A defect counts as named while its guests stay near their sites and no other atom leaves its own by most of a bond. Other defects of the same atoms, such as swaps, weren't searched in full. Charge transition levels are thermodynamic, between the lowest shapes and spins found at each charge, and include the weakly screened energy of charging a sheet in vacuum. Of the band gaps, only the screened hybrid's and G₀W₀'s have that energy too, so a level just beyond another method's edge (a negative depth) can be inside a free sheet's gap. The screened hybrid's depths can be a few tenths of an eV too large, as its gap is mostly wider than G₀W₀'s and lacks spin–orbit coupling. A substrate or a dielectric would narrow the gap, and make donors and acceptors shallower. A carrier spreads over the cell if its mean weight on the outer half of the atoms is over 60% of that on all. A charge that is only such a carrier isn't counted, and a method that doesn't hold a charge has no value for its levels. A defect that is positive at mid-gap acts as a donor, and one that is negative as an acceptor, while a neutral one may still be a deep trap. There two charges are given where a level lies within 0.1 eV, and a neutral defect's spread carrier counts as given up. The screening length is 2π times the in-plane polarisability. One-electron levels are Kohn–Sham eigenvalues above that method's valence band, aligned by the far atoms with no charge correction. They're among the ten bands on either side of the last filled one, less those that spread over the cell. Without spin or spin–orbit coupling each holds two electrons. HSE06's solid reservoirs have r²SCAN+rVV10's cells, which are scaled to its own minimum unless they hold layers, chains or molecules. In a limit that is rich in one of the host's elements, the monolayer sets the other's, and no further compound is considered. A method in which the monolayer is unstable against its elements has no such limits. Heights count from the bent sheet, and nearest atoms are in Å from the defect's middle, with z along the normal. Moments are Hirshfeld's. A small v is a vacancy.", "notes": ["HSE06 suits metals poorly, so its formation energies that rest on metallic Pt are less sure, though the levels don't rest on that. In HSE06, r²SCAN+rVV10 and rev-vdW-DF2 that metal has a cohesion of about 4.9, 6.1 and 5.9 eV an atom.", "Pt_Se(+2) ended with another shape in rev-vdW-DF2 than it started with.", "Pt_Se(+1) ended with another shape in rev-vdW-DF2 than it started with.", "Pt_Se(0) is counted, in r²SCAN+rVV10 and the runs that start from it, with another shape. There: One Pt lies 0.20 Å inwards from a site of Se, with 3 Sn at 2.60 Å.", "At the charge -1, HSE06 didn't hold a further electron at the defect.", "At the charge -2, r²SCAN+rVV10 didn't hold a further electron at the defect.", "The charge +3 wasn't tried, and may be stable too."], "host_values": {"lattice_constants_Å": {"HSE06": [3.823], "r²SCAN+rVV10": [3.815], "rev-vdW-DF2": [3.848]}, "bonds_in_HSE06_Å": {"Sn–Se": [2.7]}, "band_gap_eV": {"HSE06": 1.52, "screened hybrid": 2.36, "r²SCAN+rVV10": 1.1, "rev-vdW-DF2": 0.71, "r²SCAN+rVV10 with spin–orbit coupling": 1.08, "G₀W₀ from r²SCAN, on HSE06's structure": 2.19}, "valence_band_from_the_vacuum_eV": {"HSE06": -6.58, "screened hybrid": -7.05, "r²SCAN+rVV10": -6.34, "rev-vdW-DF2": -6.17, "r²SCAN+rVV10 with spin–orbit coupling": -6.29}, "static_screening_length_in_r²SCAN+rVV10_Å": 57.8, "carriers_trapped_by_the_perfect_sheet": {"about": "In the same cells and methods, the sheet with no defect was searched for a pair of holes or of electrons that traps itself, from joined atoms and broken bonds, and in HSE06 for a single carrier, from a few distortions. A positive depth means that they are lower trapped than in the band, and a negative one that the state is metastable. No barrier to trapping was calculated, and none of this was checked against a measurement.", "states": [{"carriers": "two holes", "structure_in_HSE06": "Of the host's atoms, these have drawn together: Se–Se from 3.82 to 2.39 Å. Of the host's atoms, these have drawn apart: Se–Sn from 2.70 to 3.85 Å (×2). The sheet bends by 0.2 Å across the cell.", "transition": "(+2/0)", "above_the_valence_band_eV": {"HSE06": -0.08, "screened hybrid": 0.24, "r²SCAN+rVV10": -0.44}}]}, "formation_energy_eV_per_formula_unit": {"HSE06": -1.22, "r²SCAN+rVV10": -1.11, "rev-vdW-DF2": -0.81}}, "formation_energy_when_neutral_eV": {"caution": "Some of these results are doubtful; see the notes after them.", "from fcc Pt and solid Se (P3_121)": {"HSE06": 1.26, "r²SCAN+rVV10": 1.63, "rev-vdW-DF2": 1.35}, "on the two limits": "They are lower bounds, since a guest's own compounds with the host's elements may form first, which can raise them by several eV.", "Sn-rich, with Pt from fcc Pt": {"HSE06": 0.65, "r²SCAN+rVV10": 1.08, "rev-vdW-DF2": 0.94}, "Se-rich, with Pt from fcc Pt": {"HSE06": 1.26, "r²SCAN+rVV10": 1.63, "rev-vdW-DF2": 1.35}, "notes_on_the_results": {"caution": ["At the charge 0, r²SCAN+rVV10 has another shape or spin than HSE06, and rev-vdW-DF2 starts from that."]}}, "charge_with_the_Fermi_level_at_mid_gap": {"HSE06": "0", "screened hybrid": "0", "r²SCAN+rVV10": "0", "rev-vdW-DF2": "+1"}, "charges_stable_within_the_gap": {"HSE06": [2, 0], "screened hybrid": [2, 0]}, "charge_transition_levels": [{"transition": "(+2/+1)", "caution": "Some of these results are doubtful; see the notes after them.", "from_the_vacuum_eV": {"HSE06": -5.84, "screened hybrid": -5.86, "r²SCAN+rVV10": -6.0, "rev-vdW-DF2": -6.26, "r²SCAN+rVV10 with spin–orbit coupling": -5.99}, "above_the_valence_band_eV": {"HSE06": 0.73, "screened hybrid": 1.19, "r²SCAN+rVV10": 0.34, "rev-vdW-DF2": -0.09, "r²SCAN+rVV10 with spin–orbit coupling": 0.31}, "below_the_conduction_band_eV": {"HSE06": 0.79, "screened hybrid": 1.18, "r²SCAN+rVV10": 0.77, "rev-vdW-DF2": 0.8, "r²SCAN+rVV10 with spin–orbit coupling": 0.77}, "notes_on_the_results": {"caution": ["A carrier spreads over the cell, so this is a shallow, band-like level whose depth is mostly set by the cell's size, above all in the screened hybrid. In r²SCAN+rVV10 it moves by +0.14 eV from Γ to the zone's boundary. At the charge +2 the same atoms were 0.7 eV lower as another defect, in r²SCAN+rVV10's rough search, which isn't counted. In HSE06 the charge +1 is never the lowest (negative U)."]}}, {"transition": "(+1/0)", "caution": "Some of these results are doubtful; see the notes after them.", "from_the_vacuum_eV": {"HSE06": -6.15, "screened hybrid": -6.44, "r²SCAN+rVV10": -6.38, "rev-vdW-DF2": -5.58, "r²SCAN+rVV10 with spin–orbit coupling": -6.27}, "above_the_valence_band_eV": {"HSE06": 0.42, "screened hybrid": 0.61, "r²SCAN+rVV10": -0.05, "rev-vdW-DF2": 0.6, "r²SCAN+rVV10 with spin–orbit coupling": 0.02}, "below_the_conduction_band_eV": {"HSE06": 1.1, "screened hybrid": 1.75, "r²SCAN+rVV10": 1.15, "rev-vdW-DF2": 0.12, "r²SCAN+rVV10 with spin–orbit coupling": 1.05}, "notes_on_the_results": {"caution": ["A carrier spreads over the cell at one of the two charges, so this value depends on the cell's size. In r²SCAN+rVV10 it moves by -0.14 eV from Γ to the zone's boundary. At the charge 0, r²SCAN+rVV10 has another shape or spin than HSE06, and rev-vdW-DF2 starts from that. In HSE06 the charge +1 is never the lowest (negative U)."]}}, {"transition": "(+2/0)", "caution": "Some of these results are doubtful; see the notes after them.", "from_the_vacuum_eV": {"HSE06": -6.0, "screened hybrid": -6.15, "r²SCAN+rVV10": -6.19, "rev-vdW-DF2": -5.92, "r²SCAN+rVV10 with spin–orbit coupling": -6.13}, "above_the_valence_band_eV": {"HSE06": 0.58, "screened hybrid": 0.9, "r²SCAN+rVV10": 0.14, "rev-vdW-DF2": 0.25, "r²SCAN+rVV10 with spin–orbit coupling": 0.17}, "below_the_conduction_band_eV": {"HSE06": 0.94, "screened hybrid": 1.46, "r²SCAN+rVV10": 0.96, "rev-vdW-DF2": 0.46, "r²SCAN+rVV10 with spin–orbit coupling": 0.91}, "notes_on_the_results": {"caution": ["At the charge 0, r²SCAN+rVV10 has another shape or spin than HSE06, and rev-vdW-DF2 starts from that. At the charge +2 the same atoms were 0.7 eV lower as another defect, in r²SCAN+rVV10's rough search, which isn't counted."]}}], "agreement_of_the_methods": "HSE06, r²SCAN+rVV10 and rev-vdW-DF2 agree on the sign of the formation energy from the elements, and span 0.37 eV, or 23% of the largest. HSE06, screened hybrid, r²SCAN+rVV10 and rev-vdW-DF2 disagree on its charge at mid-gap. From the vacuum, the 4 functionals' (+2/+1) levels span 0.42 eV, or 28% of HSE06's gap. From the vacuum, the 4 functionals' (+1/0) levels span 0.86 eV, or 57% of HSE06's gap. From the vacuum, the 4 functionals' (+2/0) levels span 0.27 eV, or 18% of HSE06's gap.", "states": [{"charge": 2, "method": "HSE06", "net_spin_μB": 0, "structure": "One Sn lies 1.51 Å along the normal and 0.43 Å sideways from a site of Sn, with 4 Se at 2.49, 2.53, 2.55 and 2.60 Å and 1 Pt at 2.95 Å. From it, that site's other neighbours are 1 Se at 3.74 Å. One Se lies 0.90 Å along the normal and 1.01 Å sideways from a site of Sn, with 2 Sn at 2.60 and 2.78 Å and 1 Pt at 2.67 Å. One Pt lies 2.08 Å inwards and 0.25 Å sideways from a site of Se, with 4 Se at 2.49, 2.64 and 2.67 (×2) Å and 3 Sn at 2.55, 2.61 and 2.95 Å. A site of Se is empty, and around it Sn–Sn is 4.27 Å, against 3.82 Å in the perfect sheet. Of the host's atoms, these have drawn apart: Se–Sn from 2.70 to 3.26 Å and Se–Sn from 2.70 to 3.50 Å. The sheet bends by 0.4 Å across the cell.", "Bader_charges_e": ["Sn +1.31", "Se -0.48", "Pt -0.35"], "one_electron_levels_in_the_gap_eV": {"HSE06": ["0.05: filled, 89% on Se, 9% on Sn", "0.20: filled, 89% on Se, 9% on Sn"], "r²SCAN+rVV10 with spin–orbit coupling": ["0.05 (×2): filled", "0.19 (×2): filled"]}, "charge_correction_eV": 2.23, "nearest_atoms": ["Sn 0.32 -0.90 -1.72", "Se -0.44 -0.41 0.72", "Pt 0.35 1.81 -0.54", "Se 0.55 4.05 -1.59", "Se 0.64 -3.30 -2.30", "Se 2.34 0.62 -1.88", "Sn 2.51 2.88 0.46", "Sn -1.63 3.10 0.40", "Se -1.39 0.90 -2.31", "Se 2.44 -1.74 1.25", "Sn -3.07 -0.32 -0.19", "Sn -1.35 -4.21 -0.59", "Se -4.89 -1.58 1.43", "Se 0.45 -4.81 1.19", "Se -3.37 1.69 1.66", "Se -3.12 -4.94 1.31", "Se 4.33 1.50 1.68", "Sn 4.34 -0.63 -0.08", "Se -3.07 -2.63 -1.69", "Se 2.42 5.07 1.83", "Sn 2.59 -3.88 -0.23", "Se -1.40 5.19 1.82"], "next_states_found": [{"higher_by_eV": {"HSE06": 0.28}, "net_spin_μB": 0, "structure": "One Sn lies 1.25 Å along the normal and 0.13 Å sideways from a site of Sn, with 3 Se at 2.50 and 2.54 (×2) Å and 1 Pt at 2.58 Å. From it, that site's other neighbours are 2 Se at 3.31 and 3.61 Å. One Se lies 1.54 Å from the sheet's middle plane, with 1 Pt at 2.49 Å and 2 Sn at 2.56 and 2.83 Å. One Pt lies 1.24 Å along the normal and 0.69 Å sideways from a site of Sn, with 3 Se at 2.45, 2.49 and 2.51 Å and 2 Sn at 2.58 and 3.01 Å. A site of Se is empty, and around it Sn–Sn is 3.89 Å, against 3.82 Å in the perfect sheet. A site of Se is empty, and around it Sn–Sn is 3.97, 4.03 and 4.30 Å, against 3.82 Å in the perfect sheet. The sheet bends by 0.3 Å across the cell."}]}, {"charge": 1, "method": "HSE06", "net_spin_μB": 1, "structure": "One Sn lies 1.49 Å along the normal and 0.43 Å sideways from a site of Sn, with 4 Se at 2.49, 2.54 (×2) and 2.60 Å and 1 Pt at 2.94 Å. From it, that site's other neighbours are 1 Se at 3.71 Å. One Se lies 0.92 Å along the normal and 1.02 Å sideways from a site of Sn, with 2 Sn at 2.60 and 2.78 Å and 1 Pt at 2.67 Å. One Pt lies 2.07 Å inwards and 0.25 Å sideways from a site of Se, with 4 Se at 2.48, 2.64, 2.67 and 2.69 Å and 3 Sn at 2.55, 2.61 and 2.94 Å. A site of Se is empty, and around it Sn–Sn is 4.27 Å, against 3.82 Å in the perfect sheet. Of the host's atoms, these have drawn apart: Se–Sn from 2.70 to 3.25 Å and Se–Sn from 2.70 to 3.51 Å. The sheet bends by 0.4 Å across the cell.", "Bader_charges_e": ["Sn +1.30", "Se -0.48", "Pt -0.36"], "electrons_spread_over_the_cell": 1, "one_electron_levels_in_the_gap_eV": {"HSE06": ["0.02: up, filled, 90% on Se, 9% on Sn", "0.17: up, filled, 89% on Se, 9% on Sn", "0.03: down, filled, 90% on Se, 9% on Sn", "0.18: down, filled, 89% on Se, 9% on Sn"], "r²SCAN+rVV10 with spin–orbit coupling": ["0.03 (×2): filled", "0.17 (×2): filled"]}, "charge_correction_eV": 0.6, "nearest_atoms": ["Sn 0.33 -0.90 -1.68", "Se -0.45 -0.41 0.75", "Pt 0.34 1.80 -0.52", "Se 0.53 4.05 -1.57", "Se 0.63 -3.30 -2.28", "Sn 2.51 2.87 0.48", "Se 2.36 0.62 -1.85", "Sn -1.63 3.11 0.41", "Se -1.38 0.89 -2.29", "Se 2.44 -1.74 1.26", "Sn -3.07 -0.32 -0.15", "Sn -1.35 -4.21 -0.57", "Se -4.88 -1.57 1.46", "Se 0.46 -4.83 1.20", "Se -3.37 1.71 1.68", "Se -3.10 -4.94 1.33", "Se 4.33 1.49 1.69", "Sn 4.33 -0.63 -0.07", "Se -3.06 -2.62 -1.67", "Se 2.41 5.07 1.84", "Sn 2.60 -3.89 -0.22", "Se -1.39 5.20 1.83"], "next_states_found": [{"higher_by_eV": {"HSE06": 0.25}, "net_spin_μB": 1, "structure": "One Sn lies 1.27 Å along the normal and 0.14 Å sideways from a site of Sn, with 3 Se at 2.51 and 2.55 (×2) Å and 1 Pt at 2.53 Å. From it, that site's other neighbours are 2 Se at 3.41 and 3.54 Å. One Pt lies 1.16 Å from the sheet's middle plane, in a hollow, with 2 Se at 2.50 Å and 2 Sn at 2.53 and 2.80 Å. A site of Se is empty, and around it Sn–Sn is 4.04 Å, against 3.82 Å in the perfect sheet. Those two sites are 2.71 Å apart. Of the host's atoms, these have drawn apart: Se–Sn from 2.70 to 3.17 Å. The sheet bends by 0.3 Å across the cell."}]}, {"charge": 0, "method": "HSE06", "net_spin_μB": 0, "structure": "One Sn lies 1.33 Å along the normal and 0.11 Å sideways from a site of Sn, with 3 Se at 2.53 (×2) and 2.55 Å and 1 Pt at 2.55 Å. From it, that site's other neighbours are 2 Se at 3.36 Å. One Pt lies 0.59 Å inwards and 1.07 Å sideways from a site of Se, with 3 Sn at 2.55 and 2.74 (×2) Å and 2 Se at 2.60 Å. Those two sites are 2.71 Å apart. The sheet bends by 0.3 Å across the cell.", "Bader_charges_e": ["Sn +1.35", "Pt -0.52"], "one_electron_levels_in_the_gap_eV": {"HSE06": ["0.05: filled, 78% on Se, 14% on Sn, 8% on Pt", "0.13: filled, 85% on Se, 9% on Sn, 6% on Pt"], "r²SCAN+rVV10 with spin–orbit coupling": []}, "nearest_atoms": ["Sn 0.00 -0.31 -1.57", "Pt 0.00 0.72 0.76", "Se 1.74 -1.16 1.18", "Se -1.74 -1.16 1.18", "Sn -1.75 2.70 0.02", "Sn 1.75 2.70 0.02", "Se 2.20 0.76 -2.23", "Se -2.20 0.76 -2.23", "Se 0.00 -2.82 -2.02", "Se 1.87 4.94 1.60", "Se -1.87 4.94 1.60", "Sn 1.91 -3.62 -0.17", "Sn -1.91 -3.62 -0.17", "Sn 3.84 -0.37 -0.25", "Sn -3.84 -0.37 -0.25", "Se 0.00 4.01 -1.62", "Se 3.88 1.72 1.43", "Se -3.88 1.72 1.43"], "next_states_found": [{"higher_by_eV": {"HSE06": 0.06}, "net_spin_μB": 0, "structure": "One Pt lies 0.16 Å inwards from a site of Se, with 3 Sn at 2.61 Å."}, {"higher_by_eV": {"HSE06": 0.76}, "net_spin_μB": 0, "structure": "One Sn lies 1.48 Å along the normal and 0.43 Å sideways from a site of Sn, with 4 Se at 2.50, 2.54 (×2) and 2.60 Å and 1 Pt at 2.94 Å. From it, that site's other neighbours are 1 Se at 3.69 Å. One Se lies 0.92 Å along the normal and 1.03 Å sideways from a site of Sn, with 2 Sn at 2.60 and 2.77 Å and 1 Pt at 2.67 Å. One Pt lies 2.08 Å inwards and 0.25 Å sideways from a site of Se, with 4 Se at 2.48, 2.64, 2.67 and 2.69 Å and 3 Sn at 2.55, 2.61 and 2.94 Å. A site of Se is empty, and around it Sn–Sn is 4.27 Å, against 3.82 Å in the perfect sheet. Of the host's atoms, these have drawn apart: Se–Sn from 2.70 to 3.24 Å and Se–Sn from 2.70 to 3.52 Å. The sheet bends by 0.4 Å across the cell."}]}], "lowest_neutral_shapes_of_the_search": [{"method": "r²SCAN+rVV10, roughly, in the small cell", "above_the_lowest_eV": 0.0, "net_spin_μB": 0, "structure": "One Pt lies 0.18 Å inwards from a site of Se, with 3 Sn at 2.60 Å."}, {"method": "r²SCAN+rVV10, roughly, in the small cell", "above_the_lowest_eV": 0.01, "net_spin_μB": 0, "structure": "One Sn lies 1.31 Å along the normal and 0.12 Å sideways from a site of Sn, with 1 Pt at 2.54 Å and 3 Se at 2.54 (×2) and 2.56 Å. From it, that site's other neighbours are 2 Se at 3.40 Å. One Pt lies 0.59 Å inwards and 1.06 Å sideways from a site of Se, with 3 Sn at 2.54 and 2.75 (×2) Å and 2 Se at 2.62 Å. Those two sites are 2.71 Å apart."}], "run_times": ["r²SCAN+rVV10 single point in our DFT code (36 atoms): 18 s on 4 vCPUs (AMD EPYC).", "r²SCAN+rVV10 rough relaxations of the search, up to eight in turn, in our DFT code, 16 runs (36 atoms): 32 to 975 s each on 4 vCPUs (AMD EPYC 9755).", "relaxations with a learned potential, and not DFT (36 atoms): 5 s on one shared H100.", "r²SCAN+rVV10 single point in our DFT code, 5 runs (108 atoms): 64 to 362 s each on 16 vCPUs (AMD EPYC, AMD EPYC 9755).", "r²SCAN+rVV10 relaxation in our DFT code, 10 runs (108 atoms): 279 to 784 s each on 16 vCPUs (AMD EPYC 9755, Intel Xeon 6975P-C).", "HSE06 single point in our DFT code (108 atoms): 14 s on one H200.", "HSE06 relaxation in our DFT code, 13 runs (108 atoms): 13 to 46 s each on one H100.", "HSE06 search for a lower electronic state in our DFT code, 4 runs (108 atoms): 45 to 50 s each on one H100.", "r²SCAN+rVV10 search for a lower electronic state in our DFT code, in which at least one calculation stopped for want of memory, 2 runs (108 atoms): 650 to 763 s each on 16 vCPUs (AMD EPYC 9755).", "r²SCAN+rVV10 search for a lower electronic state in our DFT code, 2 runs (108 atoms): 18 to 20 s each on one H100.", "screened hybrid single point in our DFT code (108 atoms): 58 s on one H200.", "screened hybrid single point with a search for a lower electronic state in our DFT code, 3 runs (108 atoms): 72 to 196 s each on one H100.", "rev-vdW-DF2 single point in our DFT code (108 atoms): 47 s on 16 vCPUs (AMD EPYC).", "rev-vdW-DF2 relaxation with a search for a lower electronic state in our DFT code, 3 runs (108 atoms): 166 to 757 s each on 16 vCPUs (AMD EPYC 9755).", "r²SCAN+rVV10 spin–orbit single point in our DFT code (108 atoms): 20 s on one H200.", "r²SCAN+rVV10 spin–orbit single point with a search for a lower electronic state in our DFT code, 3 runs (108 atoms): 35 to 53 s each on one H100.", "r²SCAN+rVV10 search for a lower electronic state in our DFT code, 2 runs (108 atoms): 722 to 938 s each on 16 vCPUs (AMD EPYC 9755)."]}